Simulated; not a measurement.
{"material": "ScNi₂Ga on SiGe(001)", "family": "metallic compounds on silicon and germanium", "design": {"semiconductor": "SiGe", "face": "(001)", "contact": "ScNi2Ga"}, "name": "ScNi₂Ga on SiGe(001)", "semiconductor": "SiGe", "semiconductor_face": "(001)", "contact": "ScNi2Ga", "contact_structure": "relaxed from COD 1523490", "contact_space_group": "Fm-3m", "spin": "none, so any magnetic order is left out", "terminating_element": null, "segregated_element": null, "method": "Periodic cells of alternating semiconductor and contact, each with two interfaces and its own orientation of the contact, which takes the strain. The learned potential PET-MAD chose each cell's endings and arrangement. Our DFT code then relaxed all but the semiconductor's middle in r²SCAN (PAW, 480 eV). A barrier joins r²SCAN's Fermi level to the bulk's HSE06 band edges through the electrostatic potential in that middle, with spin–orbit coupling in the valence edge. It and the interface energy are means of the cell's two interfaces. The interface energy is against the bulk semiconductor and the strained contact, whose strain energy is the learned potential's, at the chemical potentials given, which are in the middle of any range that is left free, and against the pure element for any added atoms. That with no reservoir has each cell at the potentials that favour it least, of those that the two crystals allow. A relaxation has settled once its forces are under 0.12 eV/Å and the next step promises under 0.03 eV, or once they are under 0.35 eV/Å and two steps have gained under 0.03 eV.", "check_against_measurements": {"summary": "This method failed its comparison with measurements on such contacts. Against published barriers of 12 compound contacts on Si and Ge, half of them sputtered nitrides and most with one reading, it was 0.30 eV off (root mean square). The difference between two contacts was 0.36 eV off, which is worse than the 0.26 eV of predicting none, and had the right sign in only 7 of 18 pairs that differ by 0.2 eV or more. Three of the nitrides, including the worst miss, had an amorphous layer at the interface, which the calculation lacks, but it fails without them too. SiGe and interface energies are unchecked. So these values are this method's, and aren't known to be a real contact's.", "properties": {}}, "notes": ["every interface is clean and at 0 K; the search lets the outer 3 to 4 Å of each crystal mix, which for a reactive metal can take up most or all of the contact, as that may be only 11 Å thick", "the search is short and can miss the lowest arrangement, and the barriers have no image lowering or band bending", "the k-mesh is shifted to leave out the zone's centre, so states at a band's very edge aren't sampled; a negative barrier means that the Fermi level lies in the band, and its size is rough", "VASP supplied the band edges' small steps from the k-mesh to the true extrema, and the spin–orbit shift", "SiGe is an ordered crystal, which stands for the alloy with equal parts"], "caution": "Some of these results are doubtful; see the notes after them.", "electron_barrier_eV": 0.41, "hole_barrier_eV": 0.63, "hse06_band_gap_eV": 1.03, "interface_energy_J_per_m2": -0.07, "interface_energy_with_no_reservoir_J_per_m2": 0.54, "values_are": "means over the cells", "cells_without_a_result": 0, "barrier_standard_error_eV": 0.14, "barrier_standard_error_is": "from the 0.14 eV by which such a contact's cells usually scatter", "chemical_potentials_against_the_elements_eV": {"Si": 0.01, "Ge": 0.01, "Sc": -0.77, "Ni": -0.38, "Ga": -0.77}, "cells": [{"contact_face": "(311)", "contact_strains_percent": [6.9, -3.3], "area_angstrom2": 92.2, "formula": "Ga18Ge54Ni42Sc24Si60", "electron_barrier_eV": 0.41, "hole_barrier_eV": 0.63, "interface_energy_J_per_m2": -0.07, "k_mesh": [4, 2, 1], "largest_force_eV_per_angstrom": 0.068, "relaxation_settled": true, "thickest_mixed_layer_angstrom": 2.7, "contact_atoms": 84, "contact_atoms_over_3.6_angstrom_from_the_semiconductors": 44, "structure_from_the_learned_potential": {"lattice_angstrom": [[-7.841, 0.0, 0.0], [-3.921, -11.762, 0.0], [0.722, -1.2, 38.66]], "species": ["Ga", "Ga", "Ga", "Ni", "Ni", "Ni", "Sc", "Sc", "Sc", "Ni", "Ni", "Ni", "Ga", "Ga", "Ga", "Ni", "Ni", "Sc", "Sc", "Sc", "Si", "Si", "Si", "Ni", "Ni", "Ni", "Si", "Ni", "Si", "Si", "Sc", "Sc", "Ge", "Ge", "Ge", "Ge", "Ge", "Ge", "Si", "Si", "Si", "Si", "Si", "Si", "Ge", "Ge", "Ge", "Ge", "Ge", "Ge", "Si", "Si", "Si", "Si", "Si", "Si", "Ge", "Ge", "Ge", "Ge", "Ge", "Ge", "Si", "Si", "Si", "Si", "Si", "Si", "Ge", "Ge", "Ge", "Ge", "Ge", "Ge", "Si", "Si", "Si", "Si", "Si", "Si", "Ge", "Ge", "Ge", "Ge", "Ge", "Ge", "Si", "Si", "Si", "Si", "Si", "Si", "Ge", "Ge", "Ge", "Ge", "Ge", "Ge", "Si", "Si", "Si", "Si", "Si", "Si", "Ge", "Ge", "Ge", "Ge", "Ge", "Ge", "Si", "Si", "Si", "Si", "Si", "Si", "Ge", "Ge", "Ge", "Ge", "Ge", "Ge", "Si", "Si", "Si", "Si", "Si", "Si", "Ni", "Sc", "Ge", "Ge", "Ge", "Ge", "Ge", "Ge", "Ni", "Ni", "Si", "Si", "Si", "Si", "Si", "Si", "Sc", "Sc", "Sc", "Ni", "Ni", "Ni", "Ga", "Ga", "Ga", "Ni", "Ni", "Ni", "Sc", "Sc", "Sc", "Ni", "Ni", "Ni", "Ga", "Ga", "Ga", "Ni", "Ni", "Ni", "Sc", "Sc", "Sc", "Ni", "Ni", "Ni", "Ga", "Ga", "Ga", "Ni", "Ni", "Ni", "Sc", "Sc", "Sc", "Ni", "Ni", "Ni", "Ga", "Ga", "Ga", "Ni", "Ni", "Ni", "Sc", "Sc", "Sc", "Ni", "Ni", "Ni"], "cartesian_positions_angstrom": [[-4.433, -3.94, -16.036], [-5.672, -0.01, -16.131], [-3.033, -7.852, -16.129], [-0.32, -0.672, -15.849], [-5.572, -8.512, -15.906], [-6.906, -4.567, -15.784], [-8.255, -9.316, -15.085], [-1.773, -5.296, -14.999], [-3.027, -1.446, -14.929], [-5.839, -2.138, -14.943], [-3.148, -10.061, -15.0], [-4.431, -6.252, -14.94], [-6.806, -6.749, -14.841], [-8.156, -2.796, -14.738], [-5.509, -10.645, -14.839], [-5.064, 0.11, -13.561], [-10.088, -7.665, -13.588], [-5.122, -8.426, -13.114], [-6.388, -4.548, -13.098], [-7.944, -0.512, -13.006], [-10.382, -9.875, -12.887], [-5.07, -2.109, -12.878], [-3.684, -5.96, -12.844], [-9.338, -5.287, -12.402], [-8.271, -9.288, -12.435], [-3.033, -1.328, -12.251], [-1.456, -3.008, -12.546], [-3.61, -3.77, -12.126], [-7.942, -7.084, -12.718], [-6.822, -10.953, -12.758], [-5.485, 0.009, -10.946], [-10.056, -7.75, -10.924], [-3.998, -9.964, -10.699], [-7.863, -5.581, -10.543], [-7.829, -1.862, -10.6], [-3.97, -5.395, -10.441], [-3.813, -2.317, -10.27], [-7.829, -9.5, -10.227], [-5.934, -5.844, -9.127], [-5.914, -2.082, -9.072], [-1.946, -5.749, -9.049], [-9.926, -9.819, -8.993], [-5.813, -9.812, -9.056], [-1.825, -1.946, -9.009], [-5.836, -7.822, -7.704], [-9.834, -7.793, -7.646], [-5.913, -0.072, -7.644], [-5.898, -3.977, -7.61], [-5.896, -11.749, -7.638], [-1.899, -3.863, -7.576], [-7.814, -7.84, -6.294], [-7.813, -3.928, -6.198], [-3.94, -7.82, -6.24], [-3.91, -3.92, -6.25], [-3.935, -0.0, -6.254], [-0.029, -0.005, -6.247], [-7.841, -5.881, -4.852], [-7.841, -1.96, -4.852], [-3.921, -5.881, -4.852], [-3.921, -1.96, -4.852], [-7.841, -9.802, -4.852], [-3.921, -9.802, -4.852], [-5.881, -9.802, -3.465], [-5.881, -5.881, -3.465], [-9.802, -9.802, -3.465], [-1.96, -5.881, -3.465], [-1.96, -1.96, -3.465], [-5.881, -1.96, -3.465], [-5.881, -7.841, -2.079], [-5.881, -3.921, -2.079], [-9.802, -7.841, -2.079], [-1.96, -3.921, -2.079], [-5.881, -11.762, -2.079], [-9.802, -11.762, -2.079], [-3.921, -11.762, -0.693], [-3.921, -7.841, -0.693], [-7.841, -11.762, -0.693], [-7.841, -7.841, -0.693], [-7.841, -3.921, -0.693], [-3.921, -3.921, -0.693], [-3.921, -9.802, 0.693], [-3.921, -5.881, 0.693], [-7.841, -9.802, 0.693], [-7.841, -5.881, 0.693], [-7.841, -1.96, 0.693], [-3.921, -1.96, 0.693], [-5.881, -1.96, 2.079], [-9.802, -9.802, 2.079], [-1.96, -1.96, 2.079], [-5.881, -9.802, 2.079], [-5.881, -5.881, 2.079], [-1.96, -5.881, 2.079], [-9.802, -11.762, 3.465], [-9.802, -7.841, 3.465], [-5.881, -11.762, 3.465], [-5.881, -7.841, 3.465], [-5.881, -3.921, 3.465], [-1.96, -3.921, 3.465], [-3.921, -3.921, 4.852], [-7.841, -11.762, 4.852], [-7.841, -3.921, 4.852], [-3.921, -11.762, 4.852], [-3.921, -7.841, 4.852], [-7.841, -7.841, 4.852], [-3.916, -1.956, 6.247], [-7.844, -9.81, 6.243], [-7.848, -1.964, 6.23], [-3.911, -9.809, 6.243], [-3.929, -5.875, 6.244], [-7.838, -5.877, 6.254], [-5.897, -1.914, 7.61], [-5.876, -9.846, 7.627], [-1.948, -1.96, 7.645], [-9.8, -9.837, 7.649], [-1.972, -5.875, 7.642], [-5.877, -5.867, 7.66], [-5.885, -7.88, 8.986], [-9.828, -7.848, 8.969], [-5.869, -3.843, 9.001], [-1.919, -0.028, 9.06], [-1.963, -3.92, 9.051], [-5.91, -0.019, 9.081], [-3.9, -0.07, 10.387], [-7.816, -7.748, 10.451], [-7.784, -3.757, 10.465], [-3.954, -3.732, 10.468], [-4.025, -7.769, 10.537], [-3.937, -11.694, 10.539], [-9.865, -8.357, 11.303], [-1.893, -5.573, 11.538], [-8.036, -9.841, 11.643], [-7.072, -5.797, 11.708], [-4.695, -5.778, 11.742], [-7.721, -1.889, 11.942], [-3.966, -9.726, 12.004], [-4.002, -1.594, 12.25], [-3.533, -3.808, 12.651], [-9.818, -9.911, 13.428], [-9.992, -7.65, 13.429], [-1.864, -2.337, 13.487], [-5.315, -0.342, 13.791], [-8.137, -6.176, 13.86], [-7.371, -10.189, 13.866], [-3.591, -5.669, 13.94], [-4.361, -11.631, 13.998], [-5.666, -7.786, 14.082], [-7.065, -3.595, 14.092], [-1.715, -4.42, 14.405], [-2.98, -0.52, 14.521], [-8.234, -8.291, 14.801], [-3.595, -9.354, 15.496], [-5.202, -5.428, 15.714], [-6.463, -1.412, 15.704], [-1.103, -2.045, 15.657], [-6.105, -9.859, 15.712], [-7.521, -5.983, 15.968], [-3.751, -2.903, 15.723], [-8.918, -10.679, 16.135], [-2.311, -6.783, 16.141], [-6.375, -3.61, 16.717], [-4.824, -7.593, 16.687], [-11.763, -11.434, 16.716], [-8.926, -4.228, 16.931], [-2.446, -0.349, 16.979], [-7.499, -8.229, 17.113], [-4.961, -1.172, 17.613], [-10.395, -9.004, 17.65], [-3.64, -4.998, 17.595], [-7.713, -1.823, 18.1], [-5.028, -9.634, 18.169], [-6.145, -5.848, 18.271], [-7.616, -10.436, 18.398], [-8.744, -6.379, 18.326], [-2.592, -2.585, 17.98], [-3.471, -7.098, 18.896], [-4.936, -3.278, 18.817], [-10.138, -11.137, 18.824], [-7.632, -4.035, 19.29], [-1.345, -0.144, 19.297], [-6.688, -8.055, 19.416], [-2.242, -4.6, 19.726], [-3.681, -0.892, 19.804], [-8.986, -8.629, 19.801], [-6.172, -1.49, 20.188], [-3.516, -9.256, 20.231], [-4.534, -5.268, 20.251], [-6.398, -10.11, 20.746], [-7.731, -6.161, 20.757], [-1.052, -2.232, 20.751], [-2.352, -6.796, 21.355], [-3.504, -2.966, 21.452], [-8.868, -10.821, 21.286], [-4.998, -7.523, 21.339], [-6.223, -3.693, 21.393], [-11.503, -11.491, 21.33], [-8.915, -4.36, 22.029], [-2.344, -0.496, 21.95], [-7.67, -8.295, 22.013]]}, "structure_relaxed_in_r2scan": {"lattice_angstrom": [[-7.841, 0.0, 0.0], [-3.921, -11.762, 0.0], [0.736, -1.2, 38.648]], "species": ["Ga", "Ga", "Ga", "Ni", "Ni", "Ni", "Sc", "Sc", "Sc", "Ni", "Ni", "Ni", "Ga", "Ga", "Ga", "Ni", "Ni", "Sc", "Sc", "Sc", "Si", "Si", "Si", "Ni", "Ni", "Ni", "Si", "Ni", "Si", "Si", "Sc", "Sc", "Ge", "Ge", "Ge", "Ge", "Ge", "Ge", "Si", "Si", "Si", "Si", "Si", "Si", "Ge", "Ge", "Ge", "Ge", "Ge", "Ge", "Si", "Si", "Si", "Si", "Si", "Si", "Ge", "Ge", "Ge", "Ge", "Ge", "Ge", "Si", "Si", "Si", "Si", "Si", "Si", "Ge", "Ge", "Ge", "Ge", "Ge", "Ge", "Si", "Si", "Si", "Si", "Si", "Si", "Ge", "Ge", "Ge", "Ge", "Ge", "Ge", "Si", "Si", "Si", "Si", "Si", "Si", "Ge", "Ge", "Ge", "Ge", "Ge", "Ge", "Si", "Si", "Si", "Si", "Si", "Si", "Ge", "Ge", "Ge", "Ge", "Ge", "Ge", "Si", "Si", "Si", "Si", "Si", "Si", "Ge", "Ge", "Ge", "Ge", "Ge", "Ge", "Si", "Si", "Si", "Si", "Si", "Si", "Ni", "Sc", "Ge", "Ge", "Ge", "Ge", "Ge", "Ge", "Ni", "Ni", "Si", "Si", "Si", "Si", "Si", "Si", "Sc", "Sc", "Sc", "Ni", "Ni", "Ni", "Ga", "Ga", "Ga", "Ni", "Ni", "Ni", "Sc", "Sc", "Sc", "Ni", "Ni", "Ni", "Ga", "Ga", "Ga", "Ni", "Ni", "Ni", "Sc", "Sc", "Sc", "Ni", "Ni", "Ni", "Ga", "Ga", "Ga", "Ni", "Ni", "Ni", "Sc", "Sc", "Sc", "Ni", "Ni", "Ni", "Ga", "Ga", "Ga", "Ni", "Ni", "Ni", "Sc", "Sc", "Sc", "Ni", "Ni", "Ni"], "cartesian_positions_angstrom": [[-4.421, -3.94, -16.022], [-5.663, -0.037, -16.151], [-3.05, -7.863, -16.119], [-0.327, -0.693, -15.869], [-5.576, -8.519, -15.912], [-6.852, -4.555, -15.758], [-8.253, -9.346, -15.101], [-1.764, -5.302, -15.017], [-3.017, -1.444, -14.928], [-5.874, -2.135, -14.935], [-3.148, -10.119, -15.007], [-4.439, -6.245, -14.948], [-6.808, -6.756, -14.842], [-8.177, -2.808, -14.705], [-5.509, -10.652, -14.834], [-5.104, 0.098, -13.588], [-10.06, -7.658, -13.588], [-5.111, -8.424, -13.141], [-6.357, -4.573, -13.118], [-7.98, -0.488, -12.993], [-10.379, -9.855, -12.92], [-5.067, -2.126, -12.906], [-3.639, -5.944, -12.863], [-9.295, -5.249, -12.432], [-8.278, -9.3, -12.448], [-3.072, -1.307, -12.252], [-1.487, -2.98, -12.542], [-3.645, -3.762, -12.079], [-7.931, -7.09, -12.736], [-6.834, -10.954, -12.79], [-5.417, 0.054, -10.991], [-10.048, -7.74, -10.938], [-3.969, -9.984, -10.701], [-7.865, -5.643, -10.559], [-7.814, -1.837, -10.592], [-3.967, -5.433, -10.466], [-3.822, -2.279, -10.252], [-7.851, -9.438, -10.215], [-5.927, -5.86, -9.133], [-5.916, -2.086, -9.048], [-1.949, -5.746, -9.031], [-9.931, -9.812, -8.96], [-5.812, -9.82, -9.067], [-1.827, -1.941, -9.007], [-5.833, -7.833, -7.709], [-9.843, -7.783, -7.63], [-5.916, -0.077, -7.628], [-5.896, -3.988, -7.61], [-5.892, -11.751, -7.635], [-1.903, -3.855, -7.566], [-7.811, -7.843, -6.294], [-7.813, -3.931, -6.192], [-3.947, -7.818, -6.231], [-3.913, -3.923, -6.243], [-3.93, 0.002, -6.251], [-0.03, -0.005, -6.234], [-7.841, -5.881, -4.852], [-7.841, -1.96, -4.852], [-3.921, -5.881, -4.852], [-3.921, -1.96, -4.852], [-7.841, -9.802, -4.852], [-3.921, -9.802, -4.852], [-5.881, -9.802, -3.465], [-5.881, -5.881, -3.465], [-9.802, -9.802, -3.465], [-1.96, -5.881, -3.465], [-1.96, -1.96, -3.465], [-5.881, -1.96, -3.465], [-5.881, -7.841, -2.079], [-5.881, -3.921, -2.079], [-9.802, -7.841, -2.079], [-1.96, -3.921, -2.079], [-5.881, -11.762, -2.079], [-9.802, -11.762, -2.079], [-3.921, -11.762, -0.693], [-3.921, -7.841, -0.693], [-7.841, -11.762, -0.693], [-7.841, -7.841, -0.693], [-7.841, -3.921, -0.693], [-3.921, -3.921, -0.693], [-3.921, -9.802, 0.693], [-3.921, -5.881, 0.693], [-7.841, -9.802, 0.693], [-7.841, -5.881, 0.693], [-7.841, -1.96, 0.693], [-3.921, -1.96, 0.693], [-5.881, -1.96, 2.079], [-9.802, -9.802, 2.079], [-1.96, -1.96, 2.079], [-5.881, -9.802, 2.079], [-5.881, -5.881, 2.079], [-1.96, -5.881, 2.079], [-9.802, -11.762, 3.465], [-9.802, -7.841, 3.465], [-5.881, -11.762, 3.465], [-5.881, -7.841, 3.465], [-5.881, -3.921, 3.465], [-1.96, -3.921, 3.465], [-3.921, -3.921, 4.852], [-7.841, -11.762, 4.852], [-7.841, -3.921, 4.852], [-3.921, -11.762, 4.852], [-3.921, -7.841, 4.852], [-7.841, -7.841, 4.852], [-3.917, -1.954, 6.254], [-7.838, -9.81, 6.243], [-7.842, -1.962, 6.226], [-3.91, -9.807, 6.242], [-3.937, -5.872, 6.243], [-7.841, -5.87, 6.254], [-5.899, -1.904, 7.618], [-5.871, -9.837, 7.629], [-1.936, -1.936, 7.639], [-9.792, -9.832, 7.642], [-1.98, -5.844, 7.634], [-5.882, -5.861, 7.656], [-5.889, -7.864, 8.99], [-9.832, -7.824, 8.952], [-5.874, -3.842, 9.006], [-1.903, -0.008, 9.06], [-1.976, -3.886, 9.05], [-5.907, -0.006, 9.097], [-3.878, -0.045, 10.387], [-7.81, -7.74, 10.457], [-7.79, -3.742, 10.452], [-3.963, -3.67, 10.479], [-4.01, -7.759, 10.5], [-3.937, -11.657, 10.558], [-9.867, -8.34, 11.278], [-1.867, -5.578, 11.582], [-8.054, -9.824, 11.65], [-7.048, -5.783, 11.748], [-4.675, -5.751, 11.71], [-7.715, -1.883, 11.938], [-4.003, -9.674, 12.026], [-3.924, -1.558, 12.26], [-3.552, -3.81, 12.669], [-9.838, -9.937, 13.476], [-9.945, -7.665, 13.403], [-1.842, -2.347, 13.483], [-5.355, -0.394, 13.753], [-8.119, -6.186, 13.872], [-7.378, -10.184, 13.855], [-3.595, -5.709, 13.931], [-4.35, -11.638, 13.944], [-5.614, -7.834, 14.037], [-7.054, -3.6, 14.079], [-1.725, -4.425, 14.4], [-2.974, -0.523, 14.507], [-8.224, -8.292, 14.82], [-3.59, -9.386, 15.501], [-5.216, -5.428, 15.682], [-6.471, -1.424, 15.698], [-1.132, -2.041, 15.662], [-6.124, -9.874, 15.714], [-7.534, -5.973, 15.985], [-3.76, -2.906, 15.71], [-8.93, -10.702, 16.136], [-2.274, -6.799, 16.147], [-6.392, -3.628, 16.738], [-4.764, -7.586, 16.676], [-11.843, -11.463, 16.673], [-8.939, -4.223, 16.922], [-2.494, -0.356, 16.981], [-7.496, -8.23, 17.12], [-4.986, -1.213, 17.628], [-10.433, -9.035, 17.67], [-3.664, -5.043, 17.583], [-7.742, -1.824, 18.089], [-5.051, -9.627, 18.164], [-6.113, -5.882, 18.284], [-7.617, -10.45, 18.405], [-8.698, -6.358, 18.333], [-2.604, -2.585, 17.97], [-3.441, -7.106, 18.905], [-4.931, -3.309, 18.813], [-10.156, -11.153, 18.806], [-7.589, -4.039, 19.261], [-1.37, -0.143, 19.295], [-6.725, -8.061, 19.426], [-2.225, -4.582, 19.699], [-3.685, -0.926, 19.799], [-9.006, -8.64, 19.805], [-6.188, -1.518, 20.156], [-3.536, -9.256, 20.248], [-4.479, -5.274, 20.251], [-6.4, -10.113, 20.736], [-7.728, -6.156, 20.762], [-1.042, -2.228, 20.735], [-2.361, -6.791, 21.33], [-3.481, -2.981, 21.439], [-8.887, -10.848, 21.271], [-5.016, -7.514, 21.315], [-6.204, -3.706, 21.382], [-11.508, -11.506, 21.305], [-8.916, -4.341, 22.021], [-2.327, -0.491, 21.934], [-7.675, -8.298, 22.005]]}}], "notes_on_the_results": {"notes": ["in its cell the two crystals have mixed, so the interface isn't abrupt: the barrier there is that of the mixed layer found, and not of the contact's own crystal and face, and the interface energy includes the heat of that reaction, as far as this thin cell and short search let it go", "the search could add or remove atoms at the chemical potentials given, as if from a reservoir, and the interface energy includes what that gained; had the two crystals been their only source, with pure elements left over, the same cells would give 0.54 J/m², or less if those elements reacted in turn"]}, "run_times": ["structure search with the learned potential PET-MAD, 2 runs (162 to 198 atoms): 533 to 1,104 s each on 16 vCPUs (AMD EPYC, Intel Xeon).", "r²SCAN relaxation in our DFT code (198 atoms): 729 s on 16 vCPUs (Intel Xeon).", "r²SCAN single point in our DFT code (198 atoms): 241 s on 60 vCPUs (AMD EPYC)."]}